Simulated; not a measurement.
{"formula": "AgAuSe4", "space_group": "P2/c", "property": "Mössbauer parameters", "of": {"nucleus": "197Au"}, "method": {"name": "r²SCAN", "program": "dft", "known_error": "Those of linear gold(I) were 11 to 38% too small, and those of square-planar gold(III) up to 1.9 mm/s off, most of all where the measured one is near zero."}, "notes": ["Spin–orbit coupling is left out, which can move the gradients at and beside Au. In our tests it moved some heavy elements' by next to nothing, and Bi's in Bi₂Se₃ by over half.", "The remaining notes are on the crystal's structure and ground state.", "r²SCAN puts Cu's and Ag's filled d levels too high, so such a compound's gap is typically 0.6 to 1.1 eV too narrow, and can close."], "structure": {"cell": {"a": 8.391, "b": 4.38, "c": 9.257, "beta": 122.29}, "sites": [["Ag", "2e", 0, 0.0057, 0.25], ["Au", "2b", 0.5, 0.5, 0], ["Se", "4g", 0.2126, 0.4435, 0.2058], ["Se", "4g", 0.3013, 0.1362, 0.0477]], "relaxed_in": "r²SCAN", "starting_structure": "a calculated one from the Open Quantum Materials Database"}, "values": {"sites": {"Au": {"isomer_shift_mm_per_s": null, "quadrupole_splitting_mm_per_s": 2.6, "Vzz_1e21_V_per_m2": 24.3, "asymmetry": 0.23, "Vzz_axis": "at 87° to its shortest bond (to Se)"}}}, "ground_state": {"method": "r²SCAN", "program": "dft", "energy_above_hull_meV_per_atom": 5, "magnetic_order": "none"}, "notes_on_the_results": {"notes": ["The parameters are for atoms at rest. Velocities are for the γ ray of 77.3 keV. The splitting has the sign of eQVzz, for the ground level's tabulated quadrupole moment Q of +547 mb (Stone, IAEA, INDC(NDS)-0833, 2021).", "At Au the isomer shift comes out as +1.88 mm/s.", "By Löwdin's projections in the DFT code, Au's d orbitals hold 9.48 electrons, and dxy + dx²−y² − (dxz + dyz)/2 − dz² is −0.34, with z along the axis of Vzz. These counts move charge from anions to cations, so they compare only between sites with like neighbours, and to about 0.03 electron. A positive imbalance makes Vzz more positive, but uneven p orbitals, which aren't counted, often outweigh it.", "The isomer shift is against a source in Pt, from the density at the nucleus by a straight line that is fitted to the measured shifts of 12 sites. It misses those by nearly a fifth of their range, so the shift isn't given as a value.", "The remaining notes are on the crystal's structure and ground state.", "The crystal lies 5 meV per atom above another structure of this formula, one built by analogy with a form of CuAuSe₄, in space group P2_1/m."]}, "run_times": {"this_property": ["r²SCAN single point with electric field gradients (12 atoms, 144 k-points): 34 s on 4 vCPUs (Intel Xeon).", "r²SCAN single point (12 atoms, 144 k-points): 33 s on 4 vCPUs (AMD EPYC).", "Together these used 4.5 vCPU-minutes."]}}